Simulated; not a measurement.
{"material": "amorphous SiO₂/largely crystalline HfO₂ with an oxide layer of 50% Sc and 50% Ta, at 10.9×10¹⁴ cations/cm²", "family": "thinner and thicker dipole layers between amorphous silica and largely crystalline hafnia", "design": {"dopant": "Ta", "codopant": "Sc", "share": 50, "cations": 12}, "added_cations_1e14_per_cm2": {"Sc": 5.44, "Ta": 5.44}, "method": "Learned potentials made this structure. NEP89 quenched the two films, and PET-MAD relaxed them, and then, with every mass set to 25 u, melted the middle of the stack at 5000 K, held it at 3200 K for 4.5 ps, cooled it to 1400 K in 9 ps and then to 100 K, and relaxed it. r²SCAN at 500 eV (PAW, Γ point, dipole correction) then relaxed it for up to 12 steps, towards 0.12 eV/Å. Atoms tagged 0 stayed where the potentials put them, and those tagged 2 moved as one body. The undoped stacks' and crystalline oxides' values were calculated beforehand in the DFT code, with the same PAW files. A threshold shift is the vacuum step of a blank, which is the same stack with a layer of HfO₂, less this stack's. The blank's layer has as many cations as this one. What HSE06 adds to the blank is taken from a blank with eight. No cell was tested for whether bonds still join the silica to the hafnia.", "check_against_measurements": "At this dose the method failed its check. With La, Al and Y, mean shifts from the blank were 0.37 V off, where predicting no shift gives 0.29, though the three came out in the measured order. From the stack with no layer, which wasn't the check's zero, they were 0.20 V off. The measured values were interpolated or scaled from other doses, and the other elements and quantities are unchecked at this one. Measured with Sc alone, in other stacks: −0.05 V for a whole film of its oxide, with fixed charge taken out (Adachi et al., ECS Transactions 11(4), 157, 2007). Measured with Ta alone, in other stacks: about +0.1 V from a cap of unknown dose (Sato et al., VLSI Symposium 2008).", "limits": "There is no silicon channel, gate metal or fixed charge, and the layer was put at the interface by hand. The potentials have no explicit long-range electrostatics. PET-MAD's energies favour large dipoles more than r²SCAN's do, so it probably exaggerates differences between layers. The slab's free faces can set its gap. The melt's height is fixed by an assumed volume for each oxide, which the added thickness mostly repeats.", "note": "This is one small glass. Its step scatters from glass to glass by 0.6 to 1.2 V, depending on the layer, so only the mean of many is a prediction. A state's shares are as the DFT code divides it among the atoms, and another division would give other shares.", "zero_of_the_shifts": "The blank only adds HfO₂ to HfO₂, which should shift nothing, yet its vacuum step lies 0.41 ± 0.05 V from that of the stack with no layer, for an unknown cause. So the zero of these shifts is unsure by about that much, and those from the blank were mostly more negative than the measured ones. This layer's mean shift is negative from the blank and positive from the stack with no layer, so the calculation doesn't show which way it moves a threshold.", "threshold_shift_of_all_cells_V": {"mean": -0.111, "standard_error": 0.075, "cells": 128, "mean_from_the_stack_with_no_layer": 0.299}, "r2SCAN": {"vacuum_step_hafnia_less_silica_eV": -0.787, "slab_gap_eV": 3.289, "highest_filled_state_shares": {"O": 0.95, "Si": 0.0, "Hf": 0.05, "Ta": 0.0, "Sc": 0.0}, "lowest_empty_state_shares": {"O": 0.34, "Si": 0.0, "Hf": 0.04, "Ta": 0.52, "Sc": 0.09}, "threshold_shift_V": -1.087, "largest_force_left_eV_per_angstrom": 0.183, "dopants": {"Sc": {"effective_coordination_number": 5.17, "oxygen_bond_angstrom": 2.085, "share_of_its_oxygens_on_Si": 0.34, "share_of_its_oxygens_on_Hf": 0.48}, "Ta": {"effective_coordination_number": 5.22, "oxygen_bond_angstrom": 1.949, "share_of_its_oxygens_on_Si": 0.19, "share_of_its_oxygens_on_Hf": 0.46}}, "Si_O_Si_bridges": 41, "oxygens_on_one_Si": 14, "O_O_bonds": 0}, "structure_from_the_learned_potentials": {"cell_angstrom": [10.5, 10.5, 30.0], "elements": "O O O O Si O O Si O Si O Si O O O O O Si Si O O Si Si Si O Si O O O Si O O O Si Si O O O Si O Si O O Si O Si O O Si O O O O O Si O O O O O O Si O Si Si O O O Si O O Si O O Hf O O O O O Hf O Hf Hf O O O Hf Hf O Hf Hf O O Hf Hf O O O O O O O O O Hf O O Hf Hf O O O O O O O Hf O O O Hf Hf Hf O Hf Hf O O O Hf O O O Hf O O O Hf O Hf O Hf O O O Ta O Ta O Sc O O O O Ta O O Sc Sc O O O O O Ta O Ta Sc O O Ta Sc O O O O O Sc O", "tags": "111010101100111010101010011111110101000001110000000000011001110011110001112212122212112122222111111122121221212212112121112111222212211221112122111111111111111111111111111111111111", "positions_angstrom": [[4.113, 8.915, 11.722], [8.24, 8.418, 9.53], [7.585, 4.273, 10.457], [5.884, 2.443, 5.323], [0.925, 4.556, 12.183], [0.564, 1.267, 5.238], [6.961, 2.21, 12.119], [8.22, 1.629, 8.124], [8.893, 6.034, 9.199], [4.529, 7.329, 11.43], [4.979, 0.571, 7.089], [3.121, 4.092, 7.506], [2.442, 10.283, 16.804], [0.466, 9.048, 9.437], [9.873, 4.907, 11.662], [8.508, 2.124, 5.084], [9.404, 10.38, 10.91], [9.2, 8.319, 5.701], [1.652, 8.169, 8.801], [8.0, 7.351, 5.095], [5.329, 0.436, 9.827], [5.835, 0.018, 8.342], [9.62, 8.866, 10.298], [1.862, 1.843, 8.601], [3.276, 1.653, 5.455], [4.556, 7.996, 8.721], [8.071, 1.934, 9.705], [3.367, 4.924, 8.872], [1.7, 4.38, 10.77], [2.495, 5.574, 10.055], [5.485, 2.917, 10.126], [1.504, 6.658, 9.373], [7.012, 6.582, 7.372], [8.643, 5.415, 10.688], [3.934, 6.487, 5.993], [3.153, 8.697, 9.183], [9.583, 1.3, 7.32], [5.411, 6.386, 5.299], [4.66, 1.943, 6.273], [0.157, 7.94, 5.051], [6.974, 6.236, 5.77], [9.634, 1.909, 12.178], [3.148, 1.85, 9.55], [7.024, 2.822, 10.619], [1.915, 0.639, 7.509], [9.534, 1.0, 5.717], [1.792, 3.168, 7.638], [2.84, 7.321, 5.134], [8.152, 7.243, 8.332], [7.395, 0.229, 7.935], [2.162, 9.77, 5.248], [4.149, 7.168, 7.435], [7.429, 4.682, 5.452], [3.195, 5.057, 6.218], [1.643, 8.293, 5.631], [4.12, 1.672, 12.044], [5.26, 7.247, 9.981], [9.048, 9.944, 5.45], [7.467, 2.858, 7.365], [7.798, 6.448, 11.604], [3.334, 6.279, 11.242], [1.264, 0.856, 16.511], [4.41, 3.12, 7.362], [1.981, 0.748, 5.864], [4.458, 1.702, 10.453], [0.588, 1.682, 9.67], [5.726, 8.939, 8.211], [10.338, 4.286, 15.078], [7.337, 3.072, 5.757], [9.196, 7.953, 7.304], [1.437, 8.235, 7.228], [0.111, 1.074, 11.128], [6.338, 3.197, 18.521], [9.261, 5.971, 20.47], [2.157, 0.61, 24.521], [0.405, 7.009, 24.945], [1.903, 4.787, 16.471], [2.16, 9.857, 22.936], [4.196, 7.639, 17.796], [5.658, 9.864, 22.933], [9.156, 0.611, 24.519], [5.658, 7.337, 23.134], [9.033, 7.902, 20.584], [5.657, 0.614, 24.517], [0.512, 3.421, 21.219], [5.938, 5.911, 19.714], [5.657, 2.087, 23.127], [9.201, 4.088, 20.625], [7.408, 8.451, 23.417], [7.408, 4.568, 24.89], [5.657, 5.863, 24.522], [0.409, 3.196, 23.419], [3.908, 4.568, 24.893], [10.485, 10.427, 16.987], [5.643, 9.771, 20.904], [0.022, 4.085, 17.245], [5.406, 4.432, 13.563], [6.023, 9.313, 18.983], [3.343, 9.893, 14.302], [4.352, 5.14, 16.302], [0.407, 4.566, 24.89], [9.158, 7.332, 23.124], [0.426, 8.088, 21.364], [7.41, 7.011, 24.944], [7.273, 8.583, 21.266], [7.408, 3.201, 23.416], [2.157, 7.329, 23.13], [7.388, 1.025, 17.512], [3.906, 8.449, 23.42], [6.275, 7.355, 18.435], [7.408, 9.818, 24.892], [0.406, 9.816, 24.887], [7.336, 3.482, 21.157], [2.157, 2.079, 23.129], [3.92, 3.423, 21.207], [1.474, 2.349, 17.148], [3.905, 7.009, 24.949], [2.785, 6.023, 17.87], [9.158, 2.082, 23.129], [4.913, 8.057, 15.047], [5.408, 1.032, 20.054], [2.237, 4.344, 20.558], [3.907, 3.2, 23.418], [3.486, 3.351, 16.51], [8.322, 7.533, 18.594], [10.263, 8.467, 17.793], [2.157, 5.86, 24.522], [5.657, 4.615, 22.935], [3.907, 1.759, 24.945], [3.909, 9.818, 24.894], [5.596, 4.036, 20.204], [7.406, 1.761, 24.942], [9.155, 9.86, 22.934], [9.313, 2.347, 16.328], [2.163, 8.045, 20.516], [9.158, 4.609, 22.932], [0.407, 1.758, 24.948], [3.63, 4.399, 18.795], [10.107, 2.476, 14.207], [3.938, 8.811, 21.136], [9.157, 5.862, 24.516], [2.78, 6.248, 20.447], [0.408, 8.446, 23.416], [2.16, 4.608, 22.937], [7.848, 8.986, 13.032], [1.59, 7.832, 18.61], [8.484, 6.697, 16.012], [5.093, 10.008, 16.788], [3.612, 8.83, 16.269], [5.335, 7.193, 12.833], [2.527, 1.321, 13.307], [8.36, 4.838, 16.769], [8.709, 8.65, 16.312], [6.641, 6.77, 16.586], [9.882, 7.184, 14.468], [7.605, 3.103, 17.096], [10.274, 6.459, 16.905], [2.306, 7.435, 16.01], [7.975, 0.502, 12.561], [5.487, 2.579, 13.704], [9.966, 7.921, 11.578], [5.989, 0.165, 13.499], [9.188, 3.418, 18.722], [6.537, 2.879, 15.63], [1.365, 0.519, 11.946], [8.701, 7.409, 12.937], [8.688, 0.916, 14.333], [5.606, 0.733, 18.138], [1.036, 6.065, 14.983], [4.268, 1.869, 17.612], [7.615, 6.317, 14.33], [4.87, 9.2, 13.451], [5.526, 5.951, 14.69], [9.867, 9.325, 19.441], [1.102, 4.839, 18.866], [1.429, 5.735, 13.132], [3.653, 2.437, 14.759], [1.017, 1.181, 14.899], [8.65, 0.216, 16.15], [1.169, 3.139, 12.996]]}, "structure_after_r2SCAN": {"cell_angstrom": [10.5, 10.5, 30.0], "elements": "O O O O Si O O Si O Si O Si O O O O O Si Si O O Si Si Si O Si O O O Si O O O Si Si O O O Si O Si O O Si O Si O O Si O O O O O Si O O O O O O Si O Si Si O O O Si O O Si O O Hf O O O O O Hf O Hf Hf O O O Hf Hf O Hf Hf O O Hf Hf O O O O O O O O O Hf O O Hf Hf O O O O O O O Hf O O O Hf Hf Hf O Hf Hf O O O Hf O O O Hf O O O Hf O Hf O Hf O O O Ta O Ta O Sc O O O O Ta O O Sc Sc O O O O O Ta O Ta Sc O O Ta Sc O O O O O Sc O", "tags": "111010101100111010101010011111110101000001110000000000011001110011110001112212122212112122222111111122121221212212112121112111222212211221112122111111111111111111111111111111111111", "positions_angstrom": [[4.298, 8.964, 11.644], [8.168, 8.406, 9.529], [7.582, 4.301, 10.165], [5.884, 2.443, 5.323], [0.937, 4.489, 12.07], [0.564, 1.267, 5.238], [6.961, 2.369, 12.069], [8.22, 1.629, 8.124], [8.99, 6.089, 9.162], [4.56, 7.336, 11.38], [4.979, 0.571, 7.089], [3.121, 4.092, 7.506], [2.373, 10.317, 16.6], [0.423, 8.945, 9.484], [9.918, 4.72, 11.44], [8.508, 2.124, 5.084], [9.348, 10.398, 10.83], [9.2, 8.319, 5.701], [1.622, 8.115, 8.804], [8.0, 7.351, 5.095], [5.36, 0.464, 9.828], [5.835, 0.018, 8.342], [9.546, 8.856, 10.31], [1.862, 1.843, 8.601], [3.276, 1.653, 5.455], [4.54, 7.986, 8.721], [8.034, 1.912, 9.705], [3.421, 4.936, 8.85], [1.819, 4.322, 10.726], [2.526, 5.57, 10.024], [5.452, 2.957, 10.072], [1.479, 6.584, 9.318], [7.012, 6.582, 7.372], [8.7, 5.338, 10.574], [3.934, 6.487, 5.993], [3.122, 8.643, 9.21], [9.583, 1.3, 7.32], [5.411, 6.386, 5.299], [4.66, 1.943, 6.273], [0.157, 7.94, 5.051], [6.974, 6.236, 5.77], [9.588, 1.939, 12.062], [3.15, 1.826, 9.524], [6.998, 2.892, 10.536], [1.915, 0.639, 7.509], [9.534, 1.0, 5.717], [1.792, 3.168, 7.638], [2.84, 7.321, 5.134], [8.152, 7.243, 8.332], [7.395, 0.229, 7.935], [2.162, 9.77, 5.248], [4.149, 7.168, 7.435], [7.429, 4.682, 5.452], [3.195, 5.057, 6.218], [1.643, 8.293, 5.631], [4.101, 1.689, 11.989], [5.281, 7.197, 9.933], [9.048, 9.944, 5.45], [7.467, 2.858, 7.365], [7.828, 6.258, 11.59], [3.297, 6.374, 11.192], [1.201, 0.893, 16.344], [4.41, 3.12, 7.362], [1.981, 0.748, 5.864], [4.462, 1.723, 10.417], [0.571, 1.691, 9.632], [5.696, 8.947, 8.222], [10.246, 4.321, 14.878], [7.337, 3.072, 5.757], [9.196, 7.953, 7.304], [1.437, 8.235, 7.228], [0.073, 1.064, 11.071], [6.238, 3.404, 18.345], [9.134, 5.949, 20.217], [2.013, 0.635, 24.27], [0.261, 7.034, 24.694], [1.757, 4.851, 16.272], [2.017, 9.882, 22.685], [4.084, 7.682, 17.584], [5.514, 9.889, 22.682], [9.012, 0.636, 24.268], [5.514, 7.362, 22.883], [8.88, 7.876, 20.326], [5.513, 0.639, 24.266], [0.38, 3.421, 20.992], [5.732, 5.981, 19.628], [5.513, 2.112, 22.876], [9.072, 4.071, 20.408], [7.265, 8.476, 23.166], [7.264, 4.593, 24.639], [5.513, 5.888, 24.27], [0.265, 3.221, 23.168], [3.765, 4.593, 24.642], [10.411, 10.5, 16.827], [5.515, 9.792, 20.676], [-0.088, 4.115, 17.054], [5.211, 4.478, 13.429], [5.916, 9.341, 18.762], [3.449, 9.884, 14.134], [4.176, 5.21, 16.186], [0.264, 4.591, 24.639], [9.014, 7.357, 22.873], [0.26, 8.121, 21.108], [7.267, 7.036, 24.692], [7.136, 8.576, 21.015], [7.264, 3.226, 23.165], [2.014, 7.354, 22.879], [7.268, 1.132, 17.352], [3.762, 8.474, 23.169], [6.092, 7.355, 18.289], [7.264, 9.844, 24.64], [0.262, 9.841, 24.636], [7.208, 3.485, 20.956], [2.014, 2.104, 22.878], [3.768, 3.436, 20.983], [1.39, 2.382, 16.99], [3.762, 7.034, 24.698], [2.678, 6.08, 17.66], [9.015, 2.107, 22.878], [4.975, 8.101, 14.923], [5.314, 1.058, 19.855], [2.089, 4.35, 20.309], [3.763, 3.225, 23.167], [3.341, 3.397, 16.404], [8.157, 7.455, 18.322], [10.234, 8.555, 17.567], [2.013, 5.885, 24.271], [5.513, 4.64, 22.684], [3.763, 1.784, 24.694], [3.765, 9.843, 24.643], [5.468, 4.094, 20.09], [7.263, 1.786, 24.691], [9.011, 9.885, 22.682], [9.213, 2.376, 16.12], [2.035, 8.054, 20.342], [9.015, 4.634, 22.681], [0.264, 1.783, 24.697], [3.435, 4.382, 18.56], [10.044, 2.489, 14.057], [3.814, 8.823, 20.9], [9.013, 5.887, 24.265], [2.639, 6.258, 20.197], [0.265, 8.471, 23.165], [2.016, 4.633, 22.686], [7.327, 8.988, 12.838], [1.503, 7.911, 18.423], [8.339, 6.786, 15.994], [5.001, 10.052, 16.586], [3.541, 8.88, 16.003], [5.366, 7.138, 12.753], [2.519, 1.26, 13.236], [8.348, 4.886, 16.628], [8.566, 8.751, 16.17], [6.471, 6.672, 16.493], [9.663, 7.248, 14.334], [7.504, 3.187, 16.97], [10.195, 6.563, 16.726], [2.222, 7.493, 15.763], [7.862, 0.575, 12.435], [5.391, 2.63, 13.626], [9.748, 8.013, 11.68], [5.975, 0.396, 13.511], [9.076, 3.374, 18.519], [6.465, 3.012, 15.468], [1.305, 0.474, 11.89], [8.368, 7.44, 12.907], [8.707, 0.826, 14.157], [5.502, 0.743, 17.943], [0.873, 6.135, 14.798], [4.189, 1.919, 17.463], [7.445, 6.347, 14.3], [5.111, 9.238, 13.344], [5.382, 5.935, 14.617], [9.663, 9.325, 19.182], [0.938, 4.886, 18.659], [1.325, 5.744, 12.971], [3.569, 2.434, 14.678], [0.962, 1.19, 14.745], [8.558, 0.303, 16.014], [1.166, 3.102, 12.906]]}, "run_times": ["melt and quench of 2 cells with the learned potential PET-MAD, 64 runs (180 atoms): 2,666 to 7,675 s each on 4 vCPUs (AMD EPYC, Intel Xeon).", "r²SCAN relaxation, 128 runs (180 atoms): 144 to 955 s each on 16 vCPUs (AMD EPYC, Intel Xeon).", "HSE06 single point, 4 runs (180 atoms): 532 to 933 s each on 16 vCPUs (AMD EPYC)."]}